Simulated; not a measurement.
{"material": "CdS₀.₈₇₅Se₀.₁₂₅/InP on InP(110)", "family": "junctions between semiconductors of different families", "design": {"substrate": "InP", "face": "110", "first": "CdS0.875Se0.125", "second": "InP"}, "junction": "CdS₀.₈₇₅Se₀.₁₂₅/InP on InP(110)", "substrate": "InP", "face": "110", "method": "VASP. Each layer is strained to the substrate's lattice and relaxed in r²SCAN+rVV10. Its band edges are HSE06's, plus the shift that spin–orbit coupling gives the valence edge in r²SCAN. A superlattice of the two, relaxed in r²SCAN, lines them up. An alloy's conduction edge is the centre of its lowest unfolded valley. Its valence edge comes from the centre of its cell's three top levels, split again by the standard three-band formula, with its parents' calculated splitting under this strain and the cell's own strength of spin–orbit coupling.", "check_against_measurements": {"summary": "Against 14 measured junctions between families, the barrier for holes missed by 0.38 eV on average and by up to 0.75. Ten have germanium or its tin alloy as one side, six of them from one laboratory, and all ten steps came out too large in size. Only two join a III–V to a II–VI, and both came out about 0.2 eV too small. The other two, with silicon and copper chloride, came out 0.6 eV too small, and silicon-rich layers were left out of these rules after that was seen. Ten were measured on (001), where the offset depends on the interface's make-up, and all were calculated on (110). Barriers for electrons missed by 0.34 on average, their changes were no better than predicting none, and the gaps weren't scored.", "properties": {"barrier for holes": {"bar": "missed, with values 0.38 eV off on average against a bar of 0.34, though its error in a change is 0.17 where predicting no change has 0.49", "least_change_taken_as_resolved": "0.65 eV"}}, "failed": {"barrier for electrons": "an error in a change of 0.34 eV, against a bar of 0.17 and 0.33 for predicting no change"}}, "limits": "The atoms are at rest and the interfaces abrupt. Each layer is taken as coherent and uniform, whether or not it could be grown so. This method's gaps are mostly too small, by up to about 0.3 eV in cubic III–V compounds, 0.5 in cubic II–VI ones and 0.9 in ZnO, so it can close a narrow gap that is really open. Real interfaces between families mix and dope each other, which is left out. Against the centre of the top levels in cells of 256 atoms, in r²SCAN without spin–orbit coupling, an alloy's valence edge was mostly within 0.04 eV, but up to 0.12 too low in alloys of very unlike anions, whose highest, partly localised level lay up to 0.18 above it. The small cell also mixes the valleys, so the conduction edge can lie 0.3 eV above the cell's lowest level, and is then uncertain by about 0.1.", "definition": "A barrier is the step in energy that a carrier meets in passing from the first layer into the second, as the mean of the superlattice's two interfaces. For electrons it is the second layer's conduction edge less the first's, and for holes the first layer's valence edge less the second's.", "barriers_eV": {"HSE06": {"electrons": 0.212, "holes": -0.808}, "HSE06 with spin–orbit coupling": {"electrons": 0.212, "holes": -0.798}}, "alignment_as_calculated": "of type II, with electrons in the first layer and holes in the second, whose edges lie 1.17 eV apart, though its smaller barrier is near enough to zero for the method's error to change the type", "first_layer": {"material": "CdS0.875Se0.125", "cell": "one special quasirandom structure of 32 atoms", "unstrained_a_by_Vegards_law_A": 5.894, "mean_strain_in_plane_percent": -0.15, "strain_along_growth_axis_percent": 0.15, "mean_tensile_stress_in_plane_GPa": -0.1, "mean_bond_lengths_A": {"Cd–S": 2.54, "Cd–Se": 2.627}, "band_gap_eV": {"HSE06": 2.007, "HSE06 with spin–orbit coupling": 1.971}, "HSE06_valleys_above_conduction_edge_eV": {"Γ": [0.0], "L": [1.95, 1.95, 1.93, 1.93], "X": [2.35, 2.36, 2.34], "Δ": [2.44, 2.46, 2.43]}, "splitting_of_top_two_valence_bands_from_its_parents_under_this_strain_eV": 0.008, "small_cells_own_highest_level_above_the_valence_edge_eV": 0.006, "structure_before_relaxing": {"cell_A": [[8.323, 0.0, 0.0], [0.0, 11.77, 0.0], [0.0, 0.0, 8.343]], "symbols": ["Cd", "S", "Cd", "S", "Cd", "S", "Cd", "S", "Cd", "S", "Cd", "S", "Cd", "S", "Cd", "S", "Cd", "S", "Cd", "S", "Cd", "Se", "Cd", "S", "Cd", "S", "Cd", "S", "Cd", "S", "Cd", "Se"], "positions_A": [[0.0, 0.0, 1.043], [0.0, 1.471, 3.129], [2.081, 2.942, 3.129], [2.081, 4.414, 1.043], [0.0, 0.0, 5.214], [0.0, 1.471, 7.3], [2.081, 2.942, 7.3], [2.081, 4.414, 5.214], [0.0, 5.885, 1.043], [0.0, 7.356, 3.129], [2.081, 8.828, 3.129], [2.081, 10.299, 1.043], [0.0, 5.885, 5.214], [0.0, 7.356, 7.3], [2.081, 8.828, 7.3], [2.081, 10.299, 5.214], [4.161, 0.0, 1.043], [4.161, 1.471, 3.129], [6.242, 2.942, 3.129], [6.242, 4.414, 1.043], [4.161, 0.0, 5.214], [4.161, 1.471, 7.3], [6.242, 2.942, 7.3], [6.242, 4.414, 5.214], [4.161, 5.885, 1.043], [4.161, 7.356, 3.129], [6.242, 8.828, 3.129], [6.242, 10.299, 1.043], [4.161, 5.885, 5.214], [4.161, 7.356, 7.3], [6.242, 8.828, 7.3], [6.242, 10.299, 5.214]]}, "structure_after_relaxing": {"cell_A": [[8.323, 0.0, 0.0], [0.0, 11.77, 0.0], [0.0, 0.0, 8.348]], "symbols": ["Cd", "S", "Cd", "S", "Cd", "S", "Cd", "S", "Cd", "S", "Cd", "S", "Cd", "S", "Cd", "S", "Cd", "S", "Cd", "S", "Cd", "Se", "Cd", "S", "Cd", "S", "Cd", "S", "Cd", "S", "Cd", "Se"], "positions_A": [[0.003, 0.002, 1.047], [0.008, 1.49, 3.116], [2.078, 2.963, 3.126], [2.073, 4.432, 1.058], [0.059, 0.059, 5.215], [0.008, 1.483, 7.319], [2.022, 3.019, 7.308], [2.073, 4.435, 5.203], [0.005, 5.887, 1.048], [0.014, 7.334, 3.123], [2.076, 8.811, 3.128], [2.066, 10.277, 1.052], [-0.001, 5.902, 5.213], [0.014, 7.337, 7.312], [2.081, 8.825, 7.307], [2.065, 10.27, 5.21], [4.159, -0.055, 1.103], [4.154, 1.497, 3.114], [6.245, 2.949, 3.131], [6.25, 4.43, 1.057], [4.101, 0.002, 5.156], [4.154, 1.488, 7.319], [6.301, 3.005, 7.303], [6.25, 4.432, 5.203], [4.157, 5.872, 1.043], [4.146, 7.332, 3.123], [6.246, 8.755, 3.072], [6.257, 10.283, 1.052], [4.162, 5.887, 5.218], [4.147, 7.334, 7.312], [6.241, 8.769, 7.364], [6.257, 10.277, 5.21]]}}, "second_layer": {"material": "InP", "cell": "four atoms", "unstrained_a_by_Vegards_law_A": 5.885, "mean_strain_in_plane_percent": 0.0, "strain_along_growth_axis_percent": -0.0, "mean_tensile_stress_in_plane_GPa": -0.0, "mean_bond_lengths_A": {"In–P": 2.548}, "band_gap_eV": {"HSE06": 1.411, "HSE06 with spin–orbit coupling": 1.384}, "HSE06_valleys_above_conduction_edge_eV": {"Γ": [0.0], "L": [0.81, 0.81, 0.81, 0.81], "X": [0.97, 0.97, 0.97], "Δ": [1.04, 1.04, 1.04]}, "r2SCAN_splitting_of_top_two_valence_bands_eV": 0.0, "structure_before_relaxing": {"cell_A": [[4.161, 0.0, 0.0], [0.0, 5.885, 0.0], [0.0, 0.0, 4.161]], "symbols": ["In", "P", "In", "P"], "positions_A": [[0.0, 0.0, 1.04], [0.0, 1.471, 3.121], [2.081, 2.942, 3.121], [2.081, 4.414, 1.04]]}, "structure_after_relaxing": {"cell_A": [[4.161, 0.0, 0.0], [0.0, 5.885, 0.0], [0.0, 0.0, 4.161]], "symbols": ["In", "P", "In", "P"], "positions_A": [[0.0, 0.0, 1.04], [0.0, 1.471, 3.121], [2.081, 2.942, 3.121], [2.081, 4.414, 1.04]]}}, "superlattice_before_relaxing": {"cell_A": [[8.323, 0.0, 0.0], [0.0, 11.77, 0.0], [0.0, 0.0, 33.34]], "symbols": ["Cd", "S", "Cd", "S", "Cd", "S", "Cd", "S", "Cd", "S", "Cd", "S", "Cd", "S", "Cd", "S", "Cd", "S", "Cd", "S", "Cd", "Se", "Cd", "S", "Cd", "S", "Cd", "S", "Cd", "S", "Cd", "Se", "Cd", "S", "Cd", "S", "Cd", "S", "Cd", "S", "Cd", "S", "Cd", "S", "Cd", "S", "Cd", "S", "Cd", "S", "Cd", "S", "Cd", "Se", "Cd", "S", "Cd", "S", "Cd", "S", "Cd", "S", "Cd", "Se", "In", "P", "In", "P", "In", "P", "In", "P", "In", "P", "In", "P", "In", "P", "In", "P", "In", "P", "In", "P", "In", "P", "In", "P", "In", "P", "In", "P", "In", "P", "In", "P", "In", "P", "In", "P", "In", "P", "In", "P", "In", "P", "In", "P", "In", "P", "In", "P", "In", "P", "In", "P", "In", "P", "In", "P", "In", "P", "In", "P", "In", "P", "In", "P"], "positions_A": [[0.003, 0.002, 1.047], [0.008, 1.49, 3.116], [2.078, 2.963, 3.126], [2.073, 4.432, 1.058], [0.059, 0.059, 5.215], [0.008, 1.483, 7.319], [2.022, 3.019, 7.308], [2.073, 4.435, 5.203], [0.005, 5.887, 1.048], [0.014, 7.334, 3.123], [2.076, 8.811, 3.128], [2.066, 10.277, 1.052], [8.322, 5.902, 5.213], [0.014, 7.337, 7.312], [2.081, 8.825, 7.307], [2.065, 10.27, 5.21], [4.159, 11.715, 1.103], [4.154, 1.497, 3.114], [6.245, 2.949, 3.131], [6.25, 4.43, 1.057], [4.101, 0.002, 5.156], [4.154, 1.488, 7.319], [6.301, 3.005, 7.303], [6.25, 4.432, 5.203], [4.157, 5.872, 1.043], [4.146, 7.332, 3.123], [6.246, 8.755, 3.072], [6.257, 10.283, 1.052], [4.162, 5.887, 5.218], [4.147, 7.334, 7.312], [6.241, 8.769, 7.364], [6.257, 10.277, 5.21], [0.003, 0.002, 9.394], [0.008, 1.49, 11.464], [2.078, 2.963, 11.473], [2.073, 4.432, 9.405], [0.059, 0.059, 13.563], [0.008, 1.483, 15.666], [2.022, 3.019, 15.655], [2.073, 4.435, 13.55], [0.005, 5.887, 9.396], [0.014, 7.334, 11.47], [2.076, 8.811, 11.476], [2.066, 10.277, 9.399], [8.322, 5.902, 13.56], [0.014, 7.337, 15.66], [2.081, 8.825, 15.655], [2.065, 10.27, 13.557], [4.159, 11.715, 9.45], [4.154, 1.497, 11.462], [6.245, 2.949, 11.478], [6.25, 4.43, 9.405], [4.101, 0.002, 13.504], [4.154, 1.488, 15.666], [6.301, 3.005, 15.65], [6.25, 4.432, 13.55], [4.157, 5.872, 9.391], [4.146, 7.332, 11.47], [6.246, 8.755, 11.419], [6.257, 10.283, 9.399], [4.162, 5.887, 13.565], [4.147, 7.334, 15.66], [6.241, 8.769, 15.711], [6.257, 10.277, 13.558], [0.0, 0.0, 17.736], [0.0, 1.471, 19.816], [2.081, 2.942, 19.816], [2.081, 4.414, 17.736], [0.0, 0.0, 21.897], [0.0, 1.471, 23.977], [2.081, 2.942, 23.977], [2.081, 4.414, 21.897], [0.0, 0.0, 26.058], [0.0, 1.471, 28.139], [2.081, 2.942, 28.139], [2.081, 4.414, 26.058], [0.0, 0.0, 30.219], [0.0, 1.471, 32.3], [2.081, 2.942, 32.3], [2.081, 4.414, 30.219], [0.0, 5.885, 17.736], [0.0, 7.356, 19.816], [2.081, 8.828, 19.816], [2.081, 10.299, 17.736], [0.0, 5.885, 21.897], [0.0, 7.356, 23.977], [2.081, 8.828, 23.977], [2.081, 10.299, 21.897], [0.0, 5.885, 26.058], [0.0, 7.356, 28.139], [2.081, 8.828, 28.139], [2.081, 10.299, 26.058], [0.0, 5.885, 30.219], [0.0, 7.356, 32.3], [2.081, 8.828, 32.3], [2.081, 10.299, 30.219], [4.161, 0.0, 17.736], [4.161, 1.471, 19.816], [6.242, 2.942, 19.816], [6.242, 4.414, 17.736], [4.161, 0.0, 21.897], [4.161, 1.471, 23.977], [6.242, 2.942, 23.977], [6.242, 4.414, 21.897], [4.161, 0.0, 26.058], [4.161, 1.471, 28.139], [6.242, 2.942, 28.139], [6.242, 4.414, 26.058], [4.161, 0.0, 30.219], [4.161, 1.471, 32.3], [6.242, 2.942, 32.3], [6.242, 4.414, 30.219], [4.161, 5.885, 17.736], [4.161, 7.356, 19.816], [6.242, 8.828, 19.816], [6.242, 10.299, 17.736], [4.161, 5.885, 21.897], [4.161, 7.356, 23.977], [6.242, 8.828, 23.977], [6.242, 10.299, 21.897], [4.161, 5.885, 26.058], [4.161, 7.356, 28.139], [6.242, 8.828, 28.139], [6.242, 10.299, 26.058], [4.161, 5.885, 30.219], [4.161, 7.356, 32.3], [6.242, 8.828, 32.3], [6.242, 10.299, 30.219]]}, "superlattice_after_relaxing": {"cell_A": [[8.323, 0.0, 0.0], [0.0, 11.77, 0.0], [0.0, 0.0, 33.34]], "symbols": ["Cd", "S", "Cd", "S", "Cd", "S", "Cd", "S", "Cd", "S", "Cd", "S", "Cd", "S", "Cd", "S", "Cd", "S", "Cd", "S", "Cd", "Se", "Cd", "S", "Cd", "S", "Cd", "S", "Cd", "S", "Cd", "Se", "Cd", "S", "Cd", "S", "Cd", "S", "Cd", "S", "Cd", "S", "Cd", "S", "Cd", "S", "Cd", "S", "Cd", "S", "Cd", "S", "Cd", "Se", "Cd", "S", "Cd", "S", "Cd", "S", "Cd", "S", "Cd", "Se", "In", "P", "In", "P", "In", "P", "In", "P", "In", "P", "In", "P", "In", "P", "In", "P", "In", "P", "In", "P", "In", "P", "In", "P", "In", "P", "In", "P", "In", "P", "In", "P", "In", "P", "In", "P", "In", "P", "In", "P", "In", "P", "In", "P", "In", "P", "In", "P", "In", "P", "In", "P", "In", "P", "In", "P", "In", "P", "In", "P", "In", "P", "In", "P"], "positions_A": [[0.003, -0.011, 0.992], [0.011, 1.387, 3.134], [2.08, 2.859, 3.113], [2.083, 4.339, 1.026], [0.058, -0.048, 5.224], [0.008, 1.38, 7.32], [2.026, 2.915, 7.288], [2.071, 4.335, 5.185], [0.002, 5.851, 0.956], [0.015, 7.222, 3.104], [2.078, 8.701, 3.107], [2.081, 10.228, 1.05], [8.321, 5.809, 5.207], [0.013, 7.239, 7.308], [2.082, 8.729, 7.29], [2.064, 10.163, 5.187], [4.159, 11.756, 0.967], [4.152, 1.392, 3.1], [6.245, 2.835, 3.13], [6.241, 4.334, 1.046], [4.104, -0.107, 5.137], [4.155, 1.38, 7.3], [6.299, 2.901, 7.287], [6.252, 4.333, 5.189], [4.161, 5.859, 0.967], [4.146, 7.222, 3.125], [6.243, 8.643, 3.028], [6.242, 10.231, 1.024], [4.163, 5.786, 5.222], [4.147, 7.236, 7.312], [6.239, 8.677, 7.336], [6.258, 10.167, 5.17], [0.003, -0.1, 9.395], [0.008, 1.382, 11.468], [2.077, 2.857, 11.458], [2.073, 4.326, 9.39], [0.056, -0.056, 13.561], [0.009, 1.414, 15.657], [2.018, 3.017, 15.719], [2.07, 4.328, 13.533], [0.005, 5.787, 9.392], [0.014, 7.231, 11.473], [2.077, 8.708, 11.456], [2.068, 10.177, 9.384], [8.321, 5.798, 13.567], [0.012, 7.272, 15.667], [2.083, 8.821, 15.713], [2.064, 10.162, 13.536], [4.16, 11.617, 9.44], [4.154, 1.389, 11.461], [6.245, 2.842, 11.461], [6.25, 4.325, 9.39], [4.105, -0.116, 13.498], [4.155, 1.438, 15.636], [6.308, 3.001, 15.705], [6.252, 4.327, 13.527], [4.157, 5.77, 9.39], [4.147, 7.228, 11.473], [6.245, 8.654, 11.404], [6.256, 10.181, 9.382], [4.162, 5.775, 13.566], [4.148, 7.267, 15.654], [6.239, 8.765, 15.791], [6.257, 10.163, 13.549], [0.002, 0.023, 17.795], [-0.001, 1.574, 19.81], [2.08, 3.045, 19.826], [2.071, 4.496, 17.75], [0.0, 0.104, 21.9], [0.0, 1.574, 23.982], [2.08, 3.045, 23.995], [2.082, 4.51, 21.913], [0.0, 0.101, 26.061], [0.0, 1.571, 28.141], [2.08, 3.044, 28.151], [2.08, 4.516, 26.073], [0.0, 0.107, 30.227], [-0.001, 1.526, 32.328], [2.08, 2.954, 32.236], [2.08, 4.518, 30.234], [0.002, 5.931, 17.831], [-0.002, 7.472, 19.842], [2.079, 8.937, 19.832], [2.074, 10.346, 17.725], [0.0, 5.978, 21.909], [0.0, 7.456, 23.985], [2.08, 8.928, 23.991], [2.082, 10.404, 21.915], [0.0, 5.986, 26.064], [0.0, 7.455, 28.141], [2.08, 8.927, 28.153], [2.08, 10.399, 26.073], [0.0, 5.992, 30.226], [-0.001, 7.418, 32.32], [2.081, 8.847, 32.248], [2.081, 10.403, 30.237], [4.159, -0.008, 17.845], [4.162, 1.575, 19.83], [6.243, 3.051, 19.817], [6.251, 4.497, 17.732], [4.16, 0.108, 21.916], [4.161, 1.577, 23.993], [6.242, 3.045, 23.992], [6.24, 4.51, 21.909], [4.161, 0.099, 26.066], [4.161, 1.573, 28.14], [6.242, 3.044, 28.153], [6.242, 4.516, 26.073], [4.161, 0.106, 30.221], [4.162, 1.529, 32.315], [6.243, 2.959, 32.245], [6.242, 4.518, 30.238], [4.159, 5.911, 17.807], [4.163, 7.467, 19.819], [6.243, 8.942, 19.852], [6.249, 10.35, 17.749], [4.161, 5.985, 21.898], [4.161, 7.456, 23.98], [6.242, 8.926, 23.998], [6.24, 10.407, 21.929], [4.161, 5.985, 26.061], [4.161, 7.455, 28.14], [6.242, 8.926, 28.149], [6.242, 10.4, 26.074], [4.161, 5.993, 30.227], [4.163, 7.418, 32.324], [6.242, 8.85, 32.231], [6.242, 10.405, 30.226]]}, "run_times": ["r²SCAN+rVV10 relaxation of a strained layer in VASP, 2 runs (4 to 32 atoms): 53 to 1,357 s each on 16 vCPUs (AMD EPYC, Intel Xeon).", "r²SCAN and HSE06 levels of a strained layer in VASP, 2 runs (4 to 32 atoms): 90 to 2,512 s each on 16 vCPUs (AMD EPYC, Intel Xeon).", "r²SCAN levels of a strained layer, without and with spin–orbit coupling, in VASP, 2 runs (4 to 32 atoms): 52 to 612 s each on 16 vCPUs (AMD EPYC, Intel Xeon).", "r²SCAN relaxation of the superlattice in VASP (128 atoms): 2,163 s on 60 vCPUs (Intel Xeon)."]}